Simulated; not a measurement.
{"formula": "Hf3Si", "space_group": "I4/mmm", "property": "relaxed structure and formation energy", "method": {"name": "r²SCAN", "program": "dft", "known_error": "On alloys and other crystals with few anions or none in our tests, it missed measured formation enthalpies by 0.05 eV per atom and volumes by 1.5% on average. Its competing phases and elements may have used one too. Put on one zero, their energies agreed within 0.13 meV per atom in nine of ten, but about one magnetic run in fifty ended in another state."}, "notes": ["A learned potential took the relaxation's first steps, and DFT finished it. No distortion of lower symmetry was looked for, except any that an order of spins or orbitals brings, so the crystal may be unstable against one.", "The values with spin–orbit coupling rest on a further run, with no atom moved. All the others leave it out.", "The hull is built from a list of measured and predicted phases of these elements, in the same method. Most of those were relaxed by a learned potential and then loosely by DFT, which in a few left the potential's cell as it was.", "In our tests the cohesive energies of 22 transition metals missed by 0.4 eV per atom on average, and a compound carries its elements' errors in proportion.", "The states at the Fermi level are averaged over about 0.1 eV.", "A label such as Hf1 counts that element's sites, in the structure's order.", "The formation energy is relative to hcp Hf and diamond Si."], "structure": {"cell": {"a": 4.135, "c": 9.158}, "sites": [["Hf", "2a", 0, 0, 0], ["Hf", "4d", 0, 0.5, 0.25], ["Si", "2b", 0, 0, 0.5]], "relaxed_in": "r²SCAN", "before_relaxation": {"source": "a guess, made by putting other elements into a known structure and scaling its cell", "space_group": "I4/mmm", "cell": {"a": 4.116, "c": 8.995}, "sites": [["Hf", "2a", 0, 0, 0], ["Hf", "4d", 0, 0.5, 0.25], ["Si", "2b", 0, 0, 0.5]]}}, "values": {"formation_energy_eV_per_atom": -0.268, "energy_above_hull_meV_per_atom": 323, "cohesive_energy_eV_per_atom": 6.21, "band_gap_eV": 0.0, "states_at_fermi_level_per_eV_per_atom": 0.51, "unenhanced_sommerfeld_coefficient_mJ_per_K2_per_mol_of_atoms": 1.21, "density_g_per_cm3": 11.95, "volume_Å3_per_atom": 19.57, "magnetic_order": "none", "formation_energy_with_spin_orbit_eV_per_atom": -0.269, "band_gap_with_spin_orbit_eV": 0.0, "states_at_fermi_level_with_spin_orbit_per_eV_per_atom": 0.52, "dimensions_of_bonding": 3, "is_polar": false, "nearest_neighbours_Å": {"Hf–Hf": 2.92, "Hf–Si": 2.92}, "neighbours": {"Hf1": "4 Si at 2.92 Å and 8 Hf at 3.08 Å [cuboctahedron]", "Hf2": "8 Hf (4 at 2.92 and 4 at 3.08 Å) and 4 Si at 3.08 Å [cuboctahedron]", "Si": "12 Hf (4 at 2.92 and 8 at 3.08 Å) [cuboctahedron]"}, "lowest_mixture_of_other_formulas": [{"formula": "Hf2Si", "space_group": "I4/mcm", "share_of_atoms": 0.75, "formation_energy_eV_per_atom": -0.789, "structure_is_from": "the Materials Project"}, {"formula": "Hf", "share_of_atoms": 0.25}], "energy_above_that_mixture_meV_per_atom": 323}, "notes_on_the_results": {"notes": ["Another structure of this formula, one built by analogy with a form of Hf₃Ge, in space group P4_2/n, lies 284 meV per atom below the crystal. That structure has a formation energy of −0.553 eV per atom and 19.8 Å³ per atom, and is listed with 32 atoms in its primitive cell. On its own mesh of k-points, that structure's gap is zero in r²SCAN.", "No lower state came from starting with parallel spins."]}, "run_times": {"relaxation_and_ground_state": ["The learned potential PET-MAD, first guess at the structure, which DFT may not use (4 atoms): 12 s on 4 vCPUs (AMD EPYC).", "r²SCAN single point, 4 runs (4 atoms): from 5 s (400 k-points, light settings) to 11 s (400 k-points, spin-polarised, light settings) on 4 vCPUs (AMD EPYC), summing to 32 s.", "r²SCAN relaxation (4 atoms, 512 k-points, 5 steps): 13 s on 4 vCPUs (AMD EPYC).", "r²SCAN relaxation (4 atoms, 3,200 k-points, 6 steps): 11 s on 16 vCPUs (AMD EPYC).", "r²SCAN single point with band energies (4 atoms, 600 k-points, bands at 284 k-points): 14 s on 4 vCPUs (AMD EPYC).", "r²SCAN single point with density of states (4 atoms, 2,025 k-points): 17 s on 4 vCPUs (AMD EPYC).", "r²SCAN+SOC single point with density of states (4 atoms, 2,025 k-points): 16 s on 16 vCPUs (AMD EPYC).", "Together these used 13 vCPU-minutes."]}}